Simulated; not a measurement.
{"formula": "Nb4V3Mo4", "space_group": "C2/m", "property": "optical response and colour of a metal", "method": {"name": "r²SCAN", "program": "dft", "known_error": "In our tests on 21 metals, its reflectance near 633 nm missed the measured one by 4 percentage points in the median, but by 19 to 28 in copper, TiN and AuAl₂, and in an earlier test by 38 in VN."}, "notes": ["The spectrum is that of independent particles, without local fields or spin–orbit coupling. The free electrons' damping isn't calculated, but taken as 0.1 eV. The transitions between bands are smeared by 0.1 eV, and their lifetimes, which would smooth peaks and dips, are left out.", "A reflectance is a flat surface's at normal incidence, and the colour is that of its mirror reflection in daylight. They and ε are means over polarisations. The film is free-standing and has that mean ε, and the sunlight is AM1.5G. The sphere is far smaller than the wavelength, and a value for a range is a mean over photon energy.", "The lowest plasmon is taken as the first energy at which ε₁ rises through zero with an ε₂ under 2, or under 5 if that zero is sharp. The strongest peak of energy loss can lie far higher. Over 8 eV ε₁ often grazes zero, so the plasmon can be many eV wide, and another zero could have counted. Its energy hasn't been tested against measurement."], "structure": {"cell": {"a": 28.219, "b": 4.393, "c": 2.811, "beta": 94.21}, "sites": [["Nb", "4i", 0.0888, 0, 0.7214], ["Nb", "4i", 0.2751, 0, 0.1923], ["V", "2a", 0, 0, 0], ["V", "4i", 0.3658, 0, 0.8883], ["Mo", "4i", 0.1788, 0, 0.4562], ["Mo", "4i", 0.4558, 0, 0.6354]], "relaxed_in": "r²SCAN", "starting_structure": "a calculated one from the Alexandria database"}, "values": {"unscreened_plasma_energy_of_free_electrons_eV": 5.84, "least_unscreened_plasma_energy_over_polarisations_eV": 5.37, "polarisation_of_plasmon_and_onset": "in the direction in which the crystal conducts best", "lowest_plasmon_eV": 10.91, "interband_onset_eV": null, "reflectance_percent": {"450 nm": 59, "550 nm": 62, "633 nm": 62, "650 nm": 62}, "permittivity_at_633_nm": {"ε1": -3.5, "ε2": 29}, "interband_ε2": {"0.5 eV": 109, "0.75 eV": 57, "1 eV": 40, "1.25 eV": 33, "1.5 eV": 31, "2 eV": 29, "3 eV": 20, "5 eV": 16}, "plasmonic_quality_−ε1/ε2_at_633_nm": 0.12, "colour_CIELAB": {"L*": 83, "a*": -1, "b*": 2, "C*": 2}, "sunlight_absorbed_by_an_opaque_piece_percent": 32, "daylight_through_a_10_nm_film_percent": 15, "width_of_hyperbolic_range_eV": 0.0, "absorption_of_a_small_sphere_in_water_um2_per_um3": {"400 to 700 nm": 11, "700 to 1350 nm": 3.7}, "mean_interband_ε2_from_800_to_2500_nm": 48}, "ground_state": {"method": "r²SCAN", "program": "dft", "energy_above_hull_meV_per_atom": 70, "magnetic_order": "none"}, "notes_on_the_results": {"notes": ["The free electrons' plasma energy is 5.84 eV (6.5 at 9° from c, 5.6 nearly perpendicular to the bc plane and 5.4 along b). The plasmon is given for light polarised in the direction in which the crystal conducts best. With the transitions between bands, the lowest plasmon lies at 10.91 eV, where that polarisation's ε₁ rises through zero and ε₂, with the free electrons' part, is 0.90.", "For light polarised in the direction in which the crystal conducts best, the ε₂ of the transitions between bands is already over 1 at 0.3 eV, the lowest energy that is looked at, so no onset is given. A clear window, in which it stays under 1 just above the plasmon, is looked for only where the plasmon lies under 5 eV.", "At 633 nm, depending on the polarisation, the reflectance runs from 60 to 63%, a contrast of 3 points.", "The absorption of a small sphere of it in water has no strong, clear peak between 0.5 and 5 eV, but rises to 27 μm² per μm³ by 5 eV. The sphere's plasmon needs ε₁ near −3.5 and a small ε₂.", "From 3.48 eV to 3.74 eV, ε₁ is negative for one polarisation and positive for another. But to count as hyperbolic it has to be larger in size than ε₂ in both, and no such range is 0.05 eV wide. Within that stretch it comes nearest at 3.60 eV, where ε is −2.3 + 19i along c and 0.27 + 20i perpendicular to the bc plane."]}, "run_times": {"this_property": ["r²SCAN single point with independent-particle optics (11 atoms, 360 k-points, 180-point k-mesh for the optics, 185 bands, k·p interpolation between the k-points): 62 s on 16 vCPUs (AMD EPYC)."]}}